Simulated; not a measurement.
{"formula": "HfZr3Rh4", "space_group": "P4/mmm", "property": "orbital make-up of the electronic states", "method": {"name": "r²SCAN, with Löwdin's projections of the states", "program": "our DFT code", "known_error": "In our tests on 61 crystals, our DFT code and VASP agreed within 0.05 eV on a centre and 1 point on a share nine times in ten, but another choice of orbitals often changes a share by 10 to 60% of itself, and typically moves a centre by 0.1 eV, or by 0.3 for an early metal's d and 0.7 for a metal's p."}, "notes": ["Our DFT code projects the states on free atoms' orbitals, made orthogonal by Löwdin's method, and our own script averages over energy, so counts and shares are approximate.", "A shell's centre is the mean energy of the middle 80% of its filled states, over all its element's atoms, and its marks are the means around their 10% and 90% points. Its count includes its share of the bonds, so a formally empty shell has one too.", "Energies are from the Fermi level, and states are counted down to −12 eV, or −17 for Hf 5d and Zr 4d. A shell may have gaps between its marks, so its centre is a mean and needn't be a level. Weight in a distant band can pull a mark far out, and the centre too.", "Densities of states are of both spins, and are converged to about 5%, except beside narrow peaks and in dips. Those at the Fermi level are averaged over about 0.1 eV, so beside a steep edge they take in its tail.", "The rest of the states lies in shells that aren't named, such as most elements' outer s, or in no orbital, as between the atoms. Most metals' empty p shells aren't projected on, so their neighbours' counts and shares take in part of that weight.", "These states are calculated without spin–orbit coupling, which would split Hf 5d."], "structure": {"cell": {"a": 3.242, "c": 13.353}, "sites": [["Hf", "1a", 0, 0, 0], ["Zr", "1b", 0, 0, 0.5], ["Zr", "2g", 0, 0, 0.2494], ["Rh", "2h", 0.5, 0.5, 0.1195], ["Rh", "2h", 0.5, 0.5, 0.3735]], "relaxed_in": "r²SCAN", "starting_structure": "a calculated one from the Alexandria database"}, "values": {"filled_shells": {"Hf 5d": {"electrons_per_atom": 2.8, "centre_eV": -3.37, "lower_mark_eV": -5.0, "upper_mark_eV": -0.7}, "Zr 4d": {"electrons_per_atom": 2.9, "centre_eV": -3.0, "lower_mark_eV": -4.8, "upper_mark_eV": -0.4}, "Rh 4d": {"electrons_per_atom": 8.3, "centre_eV": -3.3, "lower_mark_eV": -4.6, "upper_mark_eV": -1.6}}, "states_at_the_fermi_level_per_eV_per_atom": 0.94, "mean_states_per_eV_per_atom_in_ranges_from_the_fermi_level": {"−1.5 to 0 eV": 0.49, "−0.3 to 0 eV": 0.9, "0 to 0.3 eV": 0.98, "0 to 1.5 eV": 1.2}, "shares_at_the_fermi_level_percent": {"Zr 4d": 39, "Rh 4d": 38, "Hf 5d": 9, "the rest": 13}, "states_at_the_fermi_level_per_eV_per_atom_of_its_element": {"Hf 5d": 0.67, "Zr 4d": 0.99, "Rh 4d": 0.72}}, "ground_state": {"method": "r²SCAN", "program": "our DFT code", "energy_above_hull_meV_per_atom": 88, "magnetic_order": "none"}, "notes_on_the_results": {"notes": ["Within 1.5 eV of the Fermi level the density of states, per eV and atom and averaged over about 0.1 eV, is highest (1.43) at +1.30 eV. Within 1.5 eV of the Fermi level it is lowest (0.26) at −1.10 eV."]}, "run_times": {"this_property": ["Our DFT code, r²SCAN single point with density of states (8 atoms, 363 k-points, 2,000-point k-mesh for the density of states): 14 s on 16 vCPUs (AMD EPYC)."]}}